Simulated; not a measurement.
{"formula": "Cu4SnP10", "space_group": "R3m", "property": "barrier to an ion's migration", "of": {"ion": "Cu", "charge": 1, "mechanism": "interstitial", "path": "the easiest that leads in all three directions"}, "method": {"name": "r²SCAN in a supercell, on paths from nudged elastic bands in the learned potential PET-MAD", "program": "The DFT code, with UPET 0.3.1 and ASE 3.30 for the paths", "known_error": "For insulators' own interstitials we have compared only four barriers with measurements, and plain r²SCAN was 0.2 to 0.4 eV too low for F in three fluorites, and 0.06 for Ag in AgBr; the highest of those barriers is about 1.0 eV."}, "notes": ["The barrier is the least energy, above the lowest form of one isolated interstitial, at which the hops that were found join into one network in three directions. The energy to make the interstitial, its binding to other defects, and zero-point motion are left out.", "The supercell has 60 atoms and repeats every 10.3 Å, with the crystal's lattice held. The interstitial is made by adding Cu⁺, against a uniform background charge, so no polaron goes with it.", "The potential's own figures, the hops' lengths and the size corrections come from structures that the learned potential PET-MAD relaxed and DFT didn't. The potential was trained on r²SCAN, and has no notion of charge.", "Each energy has its own size correction, for the strain between the defect and its periodic copies, which the potential finds in a cell of 240 atoms.", "The search follows a limited number of forms and hops, and can miss a lower path.", "Fixed settings of the search for hops, unless a run says otherwise: BFGS relaxes the defect's forms to 0.015 eV/Å or for 150 steps, whichever comes first. Each hop is first relaxed halfway along, in up to 5 of the roomiest ways past the atoms in between. Only hops that may bear on a barrier, and a few more, get a band, by one of those ways. Another way gets one only if its middle lies below that band's top, so a lower way can be missed. A band starts with 5 to 9 images between its ends, and has springs of 1 eV/Å² and the improved tangent. FIRE moves it to 0.3 eV/Å or for 25 steps, and then, with its top image climbing and looser limits for the others, to 0.04 eV/Å or for 80 steps. A band that passes a resting place is split there. A top image that hasn't settled is then moved on its own, by BFGS. A hop is given up if its ends relax to other places, if over 0.12 eV/Å is left on its top image, or if an atom jumps over 2.2 Å between images. In a larger cell BFGS relaxes each form and saddle to 0.01 eV/Å or for 110 steps, with a saddle kept from moving along its unstable mode, or along its band if none is found. It counts as lost there if its fastest atom's distance to one of its 4 nearest neighbours changes by over 0.3 Å. Any band still running 120 minutes into the search is stopped, and so is any relaxation at 180 minutes.", "Fixed settings of the denser bands in PET-MAD: up to 12 hops that still have no saddle, and may decide the easiest path or the barrier that was asked for, get such bands from two starts, and keep the lower. Those have 7 to 35 images between their ends, whatever number the run has set, and springs of 5 eV/Å². FIRE moves them whole for up to 250 steps, and only then do their top images climb, by BFGS. They are given up 220 minutes into the search, and in this potential the search's other two limits on time are 180 minutes longer than usual.", "Fixed settings of DFT's correction of a hop: it takes up to 10 quasi-Newton steps, which start from the potential's force constants and move no atom over 0.2 Å. They end once the next is predicted to change the energy by under 0.02 eV, or 0.06 after the last that is allowed, and that change is added. A saddle whose first forces reach 0.15 eV/Å (rms) is also tested by a step off it, if any step is left.", "The values leave out spin–orbit coupling."], "caution": "Some of these results are doubtful; see the notes after them.", "values": {"barrier_in_all_three_directions_eV": 1.39, "hops_calculated_in_DFT": [{"between": "form A and form C", "length_Å": 3.42, "saddle_above_the_lowest_form_eV": 1.39}], "neighbours_of_the_moving_ion": {"at_the_limiting_saddle": "3 P at 2.27 to 2.35 Å and 1 Sn at 2.43 Å", "nearest_other_atom_there": "Cu at 2.37 Å", "nearest_P_there_had_they_not_moved": "2.14 to 2.26 Å"}, "size_correction_in_the_barrier_eV": -0.03, "by_the_learned_potential_alone": {"barrier_in_all_three_directions_eV": 1.22, "energies_along_the_limiting_hop_without_size_correction_eV": [0.0, 0.22, 0.78, 0.93, 1.11, 1.25, 0.96, 0.8, 0.67], "limiting_hop_bows_by_Å": 1.3}}, "structure": {"cell": {"a": 7.276, "c": 17.762}, "sites": [["Cu", "3a", 0, 0, 0], ["Cu", "9b", 0.1632, 0.8368, 0.2067], ["Sn", "3a", 0, 0, 0.4279], ["P", "3a", 0, 0, 0.873], ["P", "9b", 0.1631, 0.8369, 0.832], ["P", "9b", 0.1647, 0.8353, 0.7092], ["P", "9b", 0.1713, 0.8287, 0.3326]], "relaxed_in": "r²SCAN", "starting_structure": "a calculated one from the Materials Project"}, "ground_state": {"method": "r²SCAN", "program": "dft", "energy_above_hull_meV_per_atom": 0, "magnetic_order": "none"}, "notes_on_the_results": {"notes": ["As the potential relaxes it, without DFT, the interstitial can rest in several forms. Form A is at (0.33, 0.67, 0.02), with 3 P at 2.24 Å and 1 Sn at 2.55 Å (1 atom of Sn has moved 1.1 Å). Form B, which is 0.46 eV higher, is at (0.33, 0.67, 0.25), with 3 P at 2.51 Å, 1 Sn at 2.70 Å and 3 Cu at 2.45 Å. Form C, which is 0.66 eV higher, is at (0.08, 0.54, 0.19), with 3 P at 2.37 to 2.70 Å, 1 Sn at 2.55 Å and 2 Cu at 2.38 Å.", "The path also needs 2 other kinds of hop, with lower saddles, which this calculation left to the potential.", "On the potential's interstitial and saddle, r²SCAN found forces of 0.12 eV/Å (rms). Relaxing them in r²SCAN moved atoms by up to 0.13 Å. That took 1 step for the interstitial and 1 step for the saddle.", "Of 18 candidate hops, the potential has a finished band for 16. With no correction for the cell's size, it has the limiting hop's top at 1.25 eV. The lowest hops that this calculation left to the potential are one from form B to form C, of 1.97 Å along ⟨−2 2 1⟩, with its top at 0.79 eV; one from form A to form B, in which 2 atoms move together, by 3.26 and 2.27 Å, at 0.87 eV; one from form C to form C, in which 2 atoms move together, by 1.97 and 1.97 Å, at 1.23 eV. Those with no finished band include one from form C to form C, in which 2 atoms move, by 3.68 and 3.68 Å, whose roughly relaxed middle lies at 2.04 eV.", "The easiest path, which crosses the crystal in the ab plane, takes 0.88 eV, by a calculation that rests partly on structures which only the potential relaxed.", "In the supercell the potential has 0.87 eV for the saddle that limits its own easiest path, and on the same structures, with no atom moved, a second potential, PET-OMat, has 0.36 eV.", "The remaining notes are on the crystal's structure and ground state.", "At its size, the gap in r²SCAN is typically 20 to 40% too narrow, by our tests, and can be under half the real one."]}, "run_times": {"this_property": ["The learned potential PET-MAD, relaxations and nudged elastic bands for an interstitial's hops, then single points of the smaller cell in PET-OMat (61 atoms, at least 16 paths, minima and saddles relaxed again with 241 atoms): 2.5 h on 16 vCPUs (AMD EPYC).", "The learned potential PET-MAD, finite-difference Hessian to precondition DFT's steps, 2 runs (61 atoms): 34 to 45 s each on 4 vCPUs.", "r²SCAN single point, 2 runs (61 atoms, 4 k-points, charged cell): 21 to 23 s each on 4 vCPUs (AMD EPYC).", "r²SCAN single point, 2 runs (61 atoms, 4 k-points, charged cell): 11 to 13 s each on 16 vCPUs (AMD EPYC).", "Together these used 40 vCPU-hours."]}}